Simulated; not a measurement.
{"formula": "V2(OH)2BrCl", "space_group": "P3m1", "property": "relaxed structure and formation energy", "method": {"name": "r²SCAN+U+rVV10 (U = 1 eV on V)", "program": "dft", "known_error": "On oxides and halides with a U in our tests, it missed measured formation enthalpies by 0.03 eV per atom and volumes by 2% on average. Its competing phases and elements may have used any of our builds. Put on one zero, their energies agreed within 0.13 meV per atom in nine of ten, but about one magnetic run in fifty ended in another state."}, "notes": ["A learned potential took the relaxation's first steps, and DFT finished it. No distortion of lower symmetry was looked for, except any that an order of spins or orbitals brings, so the crystal may be unstable against one.", "The hull is built from a list of measured and predicted phases of these elements, in the same method. Most of those were relaxed by a learned potential and then loosely by DFT, which in a few left the potential's cell as it was.", "The energies of the metals with a U, and of O₂, F₂ and Cl₂, each have a shift that is fitted to measured formation enthalpies.", "The formation energy leaves out zero-point energy, which matters with so much hydrogen.", "A label such as V1 counts that element's sites, in the structure's order.", "Our list of phases has no other structure of this formula, so none was compared.", "Its gap is called direct or indirect in the zone of the magnetic cell, which is twice as large as the crystal's primitive cell and folds its bands.", "In our tests on oxides, the gap in r²SCAN with a U missed measured ones by 0.5 eV on average, and was about as often too wide as too narrow.", "r²SCAN+U+rVV10 can choose the wrong magnetic order, or give one to a crystal that really has none."], "caution": "Some of these results are doubtful; see the notes after them.", "structure": {"cell": {"a": 3.438, "c": 10.718}, "sites": [["V", "1a", 0, 0, 0], ["V", "1b", "1/3", "2/3", 0.4854], ["O", "1c", "2/3", "1/3", 0.4019], ["O", "1c", "2/3", "1/3", 0.9168], ["H", "1c", "2/3", "1/3", 0.3117], ["H", "1c", "2/3", "1/3", 0.8266], ["Br", "1a", 0, 0, 0.6462], ["Cl", "1b", "1/3", "2/3", 0.1433]], "relaxed_in": "r²SCAN+U+rVV10 (U = 1 eV on V)", "before_relaxation": {"source": "a calculated one from the Open Quantum Materials Database", "space_group": "P3m1", "cell": {"a": 3.508, "c": 10.564}, "sites": [["V", "1a", 0, 0, 0], ["V", "1b", "1/3", "2/3", 0.4845], ["O", "1c", "2/3", "1/3", 0.4022], ["O", "1c", "2/3", "1/3", 0.9179], ["H", "1c", "2/3", "1/3", 0.3097], ["H", "1c", "2/3", "1/3", 0.825], ["Br", "1a", 0, 0, 0.65], ["Cl", "1b", "1/3", "2/3", 0.1474]]}}, "values": {"formation_energy_eV_per_atom": -1.468, "energy_above_hull_meV_per_atom": 70, "band_gap_eV": 2.88, "gap_is_direct": false, "least_direct_gap_eV": 2.96, "density_g_per_cm3": 3.8, "volume_Å3_per_atom": 13.71, "magnetic_order": "antiferromagnetic", "kind_of_order_is_decided_in_this_method": false, "net_moment_μB_per_formula_unit": 0.0, "dimensions_of_bonding": 2, "is_polar": true, "nearest_neighbours_Å": {"O–H": 0.97, "V–O": 2.18, "V–Cl": 2.51, "V–Br": 2.63}, "neighbours": {"V1": "3 O at 2.18 Å and 3 Cl at 2.51 Å [VO₃Cl₃ octahedron, angles 84 to 104°]", "V2": "3 O at 2.18 Å and 3 Br at 2.63 Å [VO₃Br₃ octahedron, angles 82 to 104°]", "O1 and O2": "1 H at 0.97 Å and 3 V at 2.18 Å", "H1": "1 O at 0.97 Å, facing 3 Cl at 2.68 Å (O–H···Cl 132°)", "H2": "1 O at 0.97 Å, facing 3 Br at 2.77 Å (O–H···Br 134°)", "Br": "3 V at 2.63 Å", "Cl": "3 V at 2.51 Å"}, "shortest_distances_of_other_pairs_Å": {"V–V": 3.44}, "lowest_mixture_of_other_formulas": [{"formula": "VO(OH)", "space_group": "Pnma", "share_of_atoms": 0.5, "formation_energy_eV_per_atom": -2.016, "structure_is_from": "the Materials Project"}, {"formula": "VBr2", "space_group": "P-3m1", "share_of_atoms": 0.188, "formation_energy_eV_per_atom": -1.209, "structure_is_from": "the Materials Project"}, {"formula": "VCl2", "space_group": "P-3m1", "share_of_atoms": 0.188, "formation_energy_eV_per_atom": -1.623, "structure_is_from": "the Materials Project"}, {"formula": "H2", "share_of_atoms": 0.125}], "energy_above_that_mixture_meV_per_atom": 70}, "notes_on_the_results": {"notes": ["Through its 3 O and 3 Cl, V1 shares edges with 6 V. Through its 3 O and 3 Br, V2 shares edges with 6 V.", "The strongest bonds, judged by their lengths, form layers, and the shortest contact between those is H–Cl at 2.68 Å. Between atoms other than H it is O–Cl at 3.41 Å.", "The formation energy is relative to V's fitted energy, O₂'s fitted energy, H₂ molecules, solid Br₂ and Cl₂'s fitted energy.", "The magnetic order is undecided, since the states that were compared may fill their orbitals differently.", "In its magnetic order, a distortion strains the crystal by up to 0.8% and shifts atoms by up to 0.03 Å, which is averaged out in the structure that is given.", "Occupations of the d shells' natural orbitals, out of 1 for each spin, with U = 1 eV on V: V1, majority 0.99 × 3, 0.15, 0.14 and minority 0.12 × 2, 0.04, 0.03 × 2; V2, majority 0.99 × 2, 0.98, 0.15 × 2 and minority 0.12 × 2, 0.04 × 2, 0.03."]}, "run_times": {"relaxation_and_ground_state": ["The learned potential PET-OMat, first guess at the structure, which DFT may not use (8 atoms): 16 s on 4 vCPUs (Intel Xeon).", "r²SCAN+U+rVV10 single point, 12 runs: from 9 s (8 atoms, 72 k-points, light settings) to 20 s (16 atoms, 36 k-points, spin-polarised, light settings) on 4 vCPUs (Intel Xeon), summing to 2.6 min.", "r²SCAN+U+rVV10 single point, 3 runs (32 atoms, 24 k-points, spin-polarised, light settings): 12 to 21 s each on 16 vCPUs (Intel Xeon), summing to 49 s.", "r²SCAN+U+rVV10 relaxation (8 atoms, 98 k-points, spin-polarised, 6 steps): 28 s on 4 vCPUs (Intel Xeon).", "r²SCAN+U+rVV10 relaxation, 3 runs (spin-polarised): from 9 s (8 atoms, 450 k-points, 2 steps) to 29 s (16 atoms, 48 k-points, 8 steps) on 16 vCPUs (Intel Xeon), summing to 64 s.", "r²SCAN+U+rVV10 single point with band energies, 2 runs (16 atoms, 180 k-points, spin-polarised): 44 s (bands at 90 k-points) and 52 s (bands at 37 k-points) on 16 vCPUs (Intel Xeon).", "Together these used 69 vCPU-minutes."]}}